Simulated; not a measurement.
{"formula": "SnNb2O6", "space_group": "C2/c", "property": "point defect", "of": {"defect": "Ti on Nb's site"}, "method": {"name": "HSE06 supercell at one k-point, with the atoms held where r²SCAN left them after a search in PBEsol, and corrected for its size", "program": "VASP 6.6.1, with our DFT code for the band gap and the permittivities, and pydefect 0.10.1 for the correction", "known_error": "Only two deep acceptors' levels were checked, which were 0.06 and 0.13 eV deeper than measured."}, "notes": ["Charges from +1 to −1 were calculated, in a supercell of 72 atoms whose images lie 10.4 Å apart. There, at one mean-value k-point, away from Γ, VASP relaxed eight defect structures with PBEsol, and then, with r²SCAN, the best at each charge that the defect held. A relaxation stops, often at its first step in the second functional, once it is predicted to gain under 4 meV more in the first or 8 meV in the second, and that gain is counted. One that runs out of steps may have up to 50 meV left. The size correction (after Kumagai and Oba) uses a static permittivity of 20 to over 200 by axis.", "Where Ti has a partly filled d or f shell, its levels are less sure, since its structures and spins are r²SCAN's, and a hybrid too can misplace such a shell.", "Only the nearest neighbours are listed, so longer bonds may be left out.", "In such a compound of Nb, HSE06's gap may be too wide as well as too narrow, and the levels' depths err with it.", "The remaining notes are on the crystal's structure and ground state.", "The gap in r²SCAN is typically 20 to 30% too narrow, by our tests."], "caution": "Some of these results are doubtful; see the notes after them.", "structure": {"cell": {"a": 17.168, "b": 4.892, "c": 5.586, "beta": 91.4}, "sites": [["Sn", "4e", 0, 0.2273, 0.25], ["Nb", "8f", 0.1699, 0.2407, 0.6749], ["O", "8f", 0.0729, 0.0804, 0.5931], ["O", "8f", 0.1435, 0.4605, 0.9267], ["O", "8f", 0.2192, 0.0607, 0.3508]], "relaxed_in": "r²SCAN", "starting_structure": "a measured one from the Crystallography Open Database"}, "values": {"host_band_gap_eV": 2.5, "stable_charges": null, "transition_levels": [{"charges": "0/-1", "above_valence_band_eV": null, "below_conduction_band_eV": null}]}, "ground_state": {"method": "r²SCAN", "program": "our DFT code", "energy_above_hull_meV_per_atom": 0, "magnetic_order": "none"}, "notes_on_the_results": {"notes": ["VASP then ran HSE06 on two of the defect's structures and on the perfect cell, with the atoms held. Those are the states that were stable in r²SCAN or might become so, and the hybrid hasn't tested any other charge. The valence-band top is the perfect cell's highest level, moved by r²SCAN's step from its k-point to the true top, and the gap of 2.5 eV is HSE06's by our DFT code. These values leave out spin–orbit coupling, which hardly changes the ground state's gap.", "The study in r²SCAN has these doubts. A hole traps itself beside it by 0.34 eV, and in the perfect crystal by perhaps 0.26 eV, so the defect hardly binds it, and the energy and levels at a charge of 0 aren't counted. The hybrid ran only on its structures, so a level beside a charge of 0 isn't settled here either.", "As the Fermi level rises through the gap, the defect's charge seems to go from 0 to −1. (0/−1) isn't settled: at a charge of 0, the study in r²SCAN, with self-interaction taken out, traps its hole, and the hybrid binds it less than that study does, and by under 0.6 eV if at all, on a structure from that study. It isn't known whether the defect can turn positive.", "Counting from the valence-band top, the study from r²SCAN's energies, in the same gap, has (0/−1) at 0.34 eV. That study's energy at a charge of 0 isn't plain r²SCAN's, whose self-interaction tends to spread a carrier. The trapped hole's energy is taken from its orbital, as calculated in the same structure without that carrier. Not all of that study's levels are settled.", "At a charge of −1, it has 6 O at 1.83 to 2.19 Å, where Nb had 6 O at 1.84 to 2.20 Å.", "With self-interaction taken out, the study in r²SCAN traps a hole 0.34 eV from the valence-band top, at a charge of 0. Methods can differ by half an eV or more on such a carrier, even on one structure.", "These further numbers aren't settled. A state at a charge of 0 isn't counted, since a carrier is bound less than in r²SCAN with its self-interaction taken out. If it is counted, then by HSE06's own states, at 0 and −1, (0/−1) lies 0.22 eV above the valence-band top. The energy of so spread a hole depends on the cell. At its one k-point, the perfect crystal's highest filled level lies 0.04 eV below the valence-band top, and the hole gains up to 0.14 eV by exchange with itself.", "No starting structure put a second hole into the first one's distortion, so a state with two may lie lower than any here, which would deepen its level or add one."]}, "run_times": {"this_property": ["Our DFT code, r²SCAN single point (18 atoms, 36 k-points): 10 s on 4 vCPUs (Intel Xeon Platinum 8488C).", "Our DFT code, HSE06 single point with band energies (18 atoms, 36 k-points, bands at 3 k-points): 58 s on 16 vCPUs (AMD EPYC).", "Our DFT code, r²SCAN single point with band energies (18 atoms, 100 k-points, bands at 4 k-points): 18 s on 4 vCPUs (AMD EPYC 9R45).", "Our DFT code, r²SCAN DFPT Γ-point phonons, permittivity and Born charges with their ground state (18 atoms, 72 k-points, 72-point k-mesh for the density and further k-points of its own for the field's response): 53 s on 16 vCPUs (Intel Xeon).", "Our DFT code, r²SCAN DFPT Γ-point phonons with their ground state (18 atoms, 270 k-points): 3.0 min on 16 vCPUs (Intel Xeon).", "pydefect, finite-size charge corrections, 14 runs: 2 to 4 s each on 4 vCPUs, summing to 34 s.", "Its runs, timed or not, include those on the perfect crystal, and the semilocal search for the defect's structures."]}}